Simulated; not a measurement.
{"formula": "Li2GaAlS4", "space_group": "I-4", "property": "electric field gradients and quadrupole couplings", "method": {"name": "r²SCAN", "program": "dft", "known_error": "In our tests on 74 crystals, 83 quadrupole couplings of various elements lay typically 10% from the measured ones, and within 25% four times in five, though small ones can be far off."}, "notes": ["The gradients are for atoms at rest. Vzz is the tensor's principal value of largest size. A coupling is the size of eQVzz/h, for the isotope's tabulated quadrupole moment Q (Stone, IAEA, INDC(NDS)-0833, 2021). A site's number counts its element's sites in the structure's order.", "The remaining notes are on the crystal's structure and ground state.", "The gap in r²SCAN is typically 20 to 30% too narrow, by our tests."], "caution": "Some of these results are doubtful; see the notes after them.", "structure": {"cell": {"a": 5.576, "c": 10.235}, "sites": [["Li", "2a", 0, 0, 0], ["Li", "2c", 0, 0.5, 0.25], ["Ga", "2b", 0, 0, 0.5], ["Al", "2d", 0, 0.5, 0.75], ["S", "8g", 0.2254, 0.2514, 0.6263]], "relaxed_in": "r²SCAN", "starting_structure": "a calculated one from the Open Quantum Materials Database"}, "values": {"sites": {"Li1": {"Vzz_1e21_V_per_m2": 0.069, "asymmetry": 0.0, "isotope": "7Li", "quadrupole_coupling_size_MHz": 0.066, "highest_NQR_line_MHz": 0.033}, "Li2": {"Vzz_1e21_V_per_m2": 0.073, "asymmetry": 0.0, "isotope": "7Li", "quadrupole_coupling_size_MHz": 0.071, "highest_NQR_line_MHz": 0.035}, "Ga": {"Vzz_1e21_V_per_m2": 0.0}, "Al": {"Vzz_1e21_V_per_m2": 0.109, "asymmetry": 0.0, "Vzz_axis": "along c", "isotope": "27Al", "quadrupole_coupling_size_MHz": 0.387, "highest_NQR_line_MHz": 0.116}, "S": {"Vzz_1e21_V_per_m2": 8.9, "asymmetry": 0.89, "isotope": "33S", "quadrupole_coupling_size_MHz": 14.9, "highest_NQR_line_MHz": 8.39}}}, "ground_state": {"method": "r²SCAN", "program": "dft", "energy_above_hull_meV_per_atom": 2, "magnetic_order": "none"}, "notes_on_the_results": {"notes": ["By Löwdin's projections, Al's p orbital along the axis of Vzz holds 0.53 electrons, and the two across it 0.53 each on average. These counts move charge from anions to cations, so they compare only between sites with like neighbours, and to about 0.03 electron. In our tests an imbalance of under 0.2 electron followed the gradient poorly.", "At Ga, Vzz is under 0.005 in size, and is counted as zero.", "Where the asymmetry is near 1, Vzz's sign and axis say little."]}, "run_times": {"this_property": ["r²SCAN single point with electric field gradients (8 atoms, 245 k-points): 9 s on 4 vCPUs (Intel Xeon).", "r²SCAN single point (8 atoms, 245 k-points): 15 s on 4 vCPUs (Intel Xeon).", "Together these used 96 vCPU-seconds."]}}